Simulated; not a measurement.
{"formula": "RbK2Bi", "space_group": "P-6m2", "property": "orbital make-up of the electronic states", "method": {"name": "r²SCAN+rVV10, with Löwdin's projections of the states", "program": "our DFT code", "known_error": "In our tests on 61 crystals, our DFT code and VASP agreed within 0.05 eV on a centre and 1 point on a share nine times in ten, but another choice of orbitals often changes a share by 10 to 60% of itself, and typically moves a centre by 0.1 eV, or by 0.3 for an early metal's d and 0.7 for a metal's p."}, "notes": ["Our DFT code projects the states on free atoms' orbitals, made orthogonal by Löwdin's method, and our own script averages over energy, so counts and shares are approximate.", "A shell's centre is the mean energy of the middle 80% of its filled states, over all its element's atoms, and its marks are the means around their 10% and 90% points. Its count includes its share of the bonds, so a formally empty shell has one too.", "Energies are from the valence-band top, and states are counted down to −17 eV. A shell may have gaps between its marks, so its centre is a mean and needn't be a level. Weight in a distant band can pull a mark far out, and the centre too.", "The shares of the highest filled and the lowest empty state are means over any states that are degenerate with them. Those within 0.3 eV can differ, since a flatter band nearby can outweigh that state.", "These states are calculated without spin–orbit coupling, which would split Bi 6p and Rb 4p, and could mix or swap the make-up of the band edges.", "The remaining notes are on the crystal's structure and ground state.", "Without spin–orbit coupling, the gap in r²SCAN+rVV10 of a compound of Pb, Bi or Po can be far wider than the real one, as it is in PbTe and Bi₂Te₃.", "With spin–orbit coupling a gap in r²SCAN+rVV10 is usually too narrow, so it needn't be nearer the real one than the gap without."], "caution": "Some of these results are doubtful; see the notes after them.", "structure": {"cell": {"a": 6.18, "c": 11.144}, "sites": [["Rb", "2g", 0, 0, 0.3341], ["K", "1c", "1/3", "2/3", 0], ["K", "1d", "1/3", "2/3", 0.5], ["K", "2i", "2/3", "1/3", 0.1673], ["Bi", "1a", 0, 0, 0], ["Bi", "1f", "2/3", "1/3", 0.5]], "relaxed_in": "r²SCAN+rVV10", "starting_structure": "a calculated one from the Open Quantum Materials Database"}, "values": {"filled_shells": {"Rb 4p": {"electrons_per_atom": 6.0, "centre_eV": -12.2, "lower_mark_eV": -12.4, "upper_mark_eV": -12.0}, "K 3p": {"electrons_per_atom": 6.0, "centre_eV": -14.94, "lower_mark_eV": -15.2, "upper_mark_eV": -14.7}, "Bi 6s": {"electrons_per_atom": 1.8, "centre_eV": -8.99, "lower_mark_eV": -9.1, "upper_mark_eV": -8.9}, "Bi 6p": {"electrons_per_atom": 4.7, "centre_eV": -0.37, "lower_mark_eV": -0.9, "upper_mark_eV": -0.1}}, "shares_within_0.3_eV_of_the_valence_band_top_percent": {"Bi 6p": 91, "the rest": 9}, "shares_within_0.3_eV_of_the_conduction_band_bottom_percent": {"Bi 6p": 16, "Bi 6s": 15, "the rest": 70}, "shares_of_the_highest_filled_state_percent": {"Bi 6p": 94, "the rest": 6}, "shares_of_the_lowest_empty_state_percent": {"Bi 6s": 18, "the rest": 82}}, "ground_state": {"method": "r²SCAN+rVV10", "program": "our DFT code", "energy_above_hull_meV_per_atom": 22, "magnetic_order": "none"}, "notes_on_the_results": {"notes": ["The highest energy at which Rb 4p holds most of the states is −11.97 eV, and the next band begins 2.85 eV above that. The highest energy at which K 3p holds most of the states is −14.67 eV, and the next band begins 2.25 eV above that.", "At the conduction-band bottom the band is so light that few k-points lie near it, so the shares within 0.3 eV of it may be off by 10 points.", "The rest of the states lies in shells that aren't named, such as most elements' outer s, or in no orbital, as between the atoms. At the conduction-band bottom it is so large that the named shells are a poor description. Most metals' empty p shells aren't projected on, so their neighbours' counts and shares take in part of that weight.", "The remaining notes are on the crystal's structure and ground state.", "The crystal lies 22 meV per atom above another structure of this formula, one from the Materials Project in space group Fm-3m.", "Spin–orbit coupling takes the ground state's density of states at the Fermi level from 0.00 to 0.25 per eV per atom."]}, "run_times": {"this_property": ["Our DFT code, r²SCAN+rVV10 single point with density of states (8 atoms, 108 k-points, 605-point k-mesh for the density of states): 26 s on 16 vCPUs (Intel Xeon)."]}}